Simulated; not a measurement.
{"formula": "Ni2PdSb6", "space_group": "P-31m", "property": "Bader charges", "method": {"name": "r²SCAN, with Bader's analysis of the density", "program": "our DFT code", "known_error": "In our tests on over 100 crystals, our DFT code's and VASP's mean charges of an element differed by 0.01 e in the median, and by about 0.3 e at most, in perchlorates, where our DFT code's match a calculation with all the electrons."}, "notes": ["A Bader charge is not an oxidation state: in a salt it's usually smaller, and in an alloy it also counts how the atoms share the space.", "Our own script averages the atoms' charges, and gives any maximum of the density on a bond between two like atoms of a non-metal or metalloid to those atoms.", "Electrons between the atoms, as in an electride, count as an atom's unless the density has a maximum there.", "The values leave out spin–orbit coupling."], "structure": {"cell": {"a": 6.706, "c": 5.11}, "sites": [["Ni", "2c", "1/3", "2/3", 0], ["Pd", "1b", 0, 0, 0.5], ["Sb", "6k", 0.363, 0, 0.2648]], "relaxed_in": "r²SCAN", "starting_structure": "a calculated one from the Alexandria database"}, "values": {"mean_charges_e": {"Ni": -0.36, "Pd": -0.48, "Sb": 0.2}, "mean_basin_volumes_Å3": {"Ni": 13.9, "Pd": 20.9, "Sb": 25.1}}, "ground_state": {"method": "r²SCAN", "program": "our DFT code", "energy_above_hull_meV_per_atom": 20, "magnetic_order": "none"}, "run_times": {"this_property": ["Our DFT code, r²SCAN single point with Bader charges (9 atoms, 640 k-points): 49 s on 4 vCPUs (AMD EPYC)."]}}